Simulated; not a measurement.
{"formula": "Ce3FeInS7", "space_group": "P6_3", "property": "a calculation that gave no result", "of": {"calculation": "harmonic phonons", "settings": {"functional": "r2SCAN", "listed": true}}, "method": {"name": "harmonic phonons, for the crystal as relaxed in r²SCAN", "program": "dft"}, "notes": ["The remaining notes are on the crystal's structure and ground state.", "r²SCAN leaves the 4f electron of trivalent Ce at the Fermi level, which can make an insulator a metal. A partly filled 4f shell has several states in r²SCAN, and a calculation can end in one that is up to 0.1 eV per atom above the lowest.", "Beside the open 4f shell of trivalent Ce, Eu or Yb, the gap in r²SCAN usually opens at the 4f levels, and was 4 to 8 times too narrow in our tests on five oxides.", "r²SCAN can choose the wrong magnetic order, or give one to a crystal that really has none."], "caution": "The crystal's structure or ground state is in some doubt; see the notes after the results.", "structure": {"cell": {"a": 10.053, "c": 6.337}, "sites": [["Ce", "6c", 0.1499, 0.3733, 0], ["Fe", "2a", 0, 0, 0.3177], ["In", "2b", "1/3", "2/3", 0.4296], ["S", "2b", "1/3", "2/3", 0.8092], ["S", "6c", 0.081, 0.5671, 0.2602], ["S", "6c", 0.0962, 0.2287, 0.5794]], "relaxed_in": "r²SCAN", "starting_structure": "a measured one from the Crystallography Open Database"}, "ground_state": {"method": "r²SCAN", "program": "dft", "energy_above_hull_meV_per_atom": 20, "magnetic_order": "ferrimagnetic", "kind_of_order_is_decided_in_this_method": false}, "notes_on_the_results": {"notes": ["The spectrum isn't settled, since with the k-points and the smearing of the runs for the forces, and no atom moved, a moment ended 2.0 μB from its value in the relaxed crystal.", "The remaining notes are on the crystal's structure and ground state.", "The magnetic order is undecided, since the runs disagree on how the lowest states rank.", "In its magnetic order, a distortion strains the crystal by up to 0.4% and shifts atoms by up to 0.04 Å, which is averaged out in the structure that is given."]}, "run_times": {"this_calculation": ["r²SCAN single point, with its SCF unconverged, 2 runs (24 atoms, 96 k-points, spin-polarised): 18 to 26 min each on 16 vCPUs (AMD EPYC).", "r²SCAN single point (24 atoms, 96 k-points, spin-polarised): 48 min on 32 vCPUs (AMD EPYC).", "Together these used 37 vCPU-hours."]}}